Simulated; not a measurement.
{"formula": "Li2Ti3O7", "space_group": "P2_1/m", "property": "infrared spectrum", "method": {"name": "r²SCAN, from the harmonic vibrations at Γ and the Born charges", "program": "dft", "known_error": "In our tests of r²SCAN on 200 measured infrared and Raman lines of 41 crystals, half of the frequencies were within 1.6% and nine in ten within 7%, soft ones worst, but no intensity was compared with a measurement."}, "notes": ["By symmetry, the optical modes are 24Ag + 12Bg, seen in Raman spectra alone; and 11Au + 22Bu, seen in infrared spectra alone.", "Only a few kinds of bond are examined in naming a mode's motion, so it may also stretch others.", "The lines are at their harmonic, transverse frequencies. Stability away from Γ wasn't calculated. Intensities are areas, averaged over directions and for a mole of the formula as it's written. A relative one has the largest as 100, and is null where symmetry forbids the line. Brackets give the direction of the field that is absorbed. Only the main shares of the kinetic energy are given.", "The remaining notes are on the crystal's structure and ground state.", "In a wide-gap oxide of Ti, V, Nb, Ta, Mo or W, the gap in r²SCAN is typically 0 to 15% below the measured edge of absorption, by our tests."], "caution": "The crystal's structure or ground state is in some doubt; see the notes after the results.", "structure": {"cell": {"a": 7.535, "b": 3.727, "c": 9.363, "beta": 97.35}, "sites": [["Li", "2e", 0.0741, 0.25, 0.0939], ["Li", "2e", 0.9004, 0.25, 0.6751], ["Ti", "2e", 0.2345, 0.25, 0.8416], ["Ti", "2e", 0.3348, 0.25, 0.5322], ["Ti", "2e", 0.4473, 0.25, 0.2211], ["O", "2e", 0.0093, 0.25, 0.8756], ["O", "2e", 0.1465, 0.25, 0.6291], ["O", "2e", 0.2432, 0.25, 0.3366], ["O", "2e", 0.3207, 0.25, 0.051], ["O", "2e", 0.4929, 0.25, 0.7425], ["O", "2e", 0.5944, 0.25, 0.4513], ["O", "2e", 0.6957, 0.25, 0.1641]], "relaxed_in": "r²SCAN", "starting_structure": "a calculated one from the Materials Project"}, "values": {"infrared_active_lines": 33, "strongest_line_cm-1": 459, "its_intensity_km_per_mol": 4603, "total_intensity_km_per_mol": 16665, "highest_polar_longitudinal_frequency_cm-1": 968, "lines": [{"frequency_cm-1": 116, "symmetry": "Ag", "relative_intensity": null, "raman_active": true, "kinetic_energy": "Ti 69%, O 28%"}, {"frequency_cm-1": 128, "symmetry": "Bg", "relative_intensity": null, "raman_active": true, "kinetic_energy": "Ti 73%, O 25%"}, {"frequency_cm-1": 145, "symmetry": "Bu (⊥ b)", "relative_intensity": 2, "raman_active": false, "kinetic_energy": "Ti 42%, O 40%, Li 19%"}, {"frequency_cm-1": 147, "symmetry": "Au (∥ b)", "relative_intensity": 0, "raman_active": false, "kinetic_energy": "Ti 62%, O 31%"}, {"frequency_cm-1": 154, "symmetry": "Ag", "relative_intensity": null, "raman_active": true, "kinetic_energy": "Ti 66%, O 29%"}, {"frequency_cm-1": 181, "symmetry": "Au (∥ b)", "relative_intensity": 1, "raman_active": false, "kinetic_energy": "Ti 47%, O 28%, Li 25%"}, {"frequency_cm-1": 182, "symmetry": "Bg", "relative_intensity": null, "raman_active": true, "kinetic_energy": "Ti 78%, O 16%"}, {"frequency_cm-1": 194, "symmetry": "Bg", "relative_intensity": null, "raman_active": true, "kinetic_energy": "Ti 57%, O 40%"}, {"frequency_cm-1": 196, "symmetry": "Ag", "relative_intensity": null, "raman_active": true, "kinetic_energy": "Ti 59%, O 35%"}, {"frequency_cm-1": 206, "symmetry": "Bu (⊥ b)", "relative_intensity": 4, "raman_active": false, "kinetic_energy": "Ti 41%, Li 40%, O 18%"}, {"frequency_cm-1": 214, "symmetry": "Au (∥ b)", "relative_intensity": 0, "raman_active": false, "kinetic_energy": "Ti 51%, O 32%, Li 18%"}, {"frequency_cm-1": 222, "symmetry": "Bg", "relative_intensity": null, "raman_active": true, "kinetic_energy": "Li 52%, O 35%"}, {"frequency_cm-1": 222, "symmetry": "Bu (⊥ b)", "relative_intensity": 34, "raman_active": false, "kinetic_energy": "O 51%, Ti 37%"}, {"frequency_cm-1": 226, "symmetry": "Ag", "relative_intensity": null, "raman_active": true, "kinetic_energy": "Ti 51%, O 45%"}, {"frequency_cm-1": 241, "symmetry": "Au (∥ b)", "relative_intensity": 0, "raman_active": false, "kinetic_energy": "O 63%, Li 27%"}, {"frequency_cm-1": 241, "symmetry": "Bg", "relative_intensity": null, "raman_active": true, "kinetic_energy": "O 64%, Ti 20%, Li 17%"}, {"frequency_cm-1": 247, "symmetry": "Ag", "relative_intensity": null, "raman_active": true, "kinetic_energy": "O 36%, Li 33%, Ti 31%"}, {"frequency_cm-1": 254, "symmetry": "Bu (⊥ b)", "relative_intensity": 6, "raman_active": false, "kinetic_energy": "O 53%, Ti 45%"}, {"frequency_cm-1": 270, "symmetry": "Au (∥ b)", "relative_intensity": 3, "raman_active": false, "kinetic_energy": "O 69%, Ti 19%"}, {"frequency_cm-1": 273, "symmetry": "Ag", "relative_intensity": null, "raman_active": true, "kinetic_energy": "O 47%, Ti 41%"}, {"frequency_cm-1": 277, "symmetry": "Ag", "relative_intensity": null, "raman_active": true, "kinetic_energy": "O 70%, Li 20%"}, {"frequency_cm-1": 282, "symmetry": "Bu (⊥ b)", "relative_intensity": 22, "raman_active": false, "kinetic_energy": "O 60%, Ti 32%"}, {"frequency_cm-1": 283, "symmetry": "Bg", "relative_intensity": null, "raman_active": true, "kinetic_energy": "O 79%, Li 15%"}, {"frequency_cm-1": 284, "symmetry": "Au (∥ b)", "relative_intensity": 23, "raman_active": false, "kinetic_energy": "O 64%, Ti 19%, Li 17%"}, {"frequency_cm-1": 289, "symmetry": "Bg", "relative_intensity": null, "raman_active": true, "kinetic_energy": "O 75%, Ti 22%"}, {"frequency_cm-1": 299, "symmetry": "Ag", "relative_intensity": null, "raman_active": true, "kinetic_energy": "O 75%, Ti 21%"}, {"frequency_cm-1": 306, "symmetry": "Bu (⊥ b)", "relative_intensity": 5, "raman_active": false, "kinetic_energy": "O 46%, Ti 35%, Li 20%"}, {"frequency_cm-1": 308, "symmetry": "Au (∥ b)", "relative_intensity": 1, "raman_active": false, "kinetic_energy": "O 61%, Li 25%"}, {"frequency_cm-1": 311, "symmetry": "Bu (⊥ b)", "relative_intensity": 3, "raman_active": false, "kinetic_energy": "O 47%, Ti 40%"}, {"frequency_cm-1": 324, "symmetry": "Ag", "relative_intensity": null, "raman_active": true, "kinetic_energy": "O 64%, Ti 34%"}, {"frequency_cm-1": 329, "symmetry": "Bu (⊥ b)", "relative_intensity": 10, "raman_active": false, "kinetic_energy": "O 64%, Li 22%"}, {"frequency_cm-1": 336, "symmetry": "Ag", "relative_intensity": null, "raman_active": true, "kinetic_energy": "O 43%, Ti 29%, Li 28%"}, {"frequency_cm-1": 342, "symmetry": "Bu (⊥ b)", "relative_intensity": 5, "raman_active": false, "kinetic_energy": "O 64%, Ti 19%, Li 16%"}, {"frequency_cm-1": 347, "symmetry": "Bu (⊥ b)", "relative_intensity": 4, "raman_active": false, "kinetic_energy": "O 50%, Li 42%"}, {"frequency_cm-1": 352, "symmetry": "Bg", "relative_intensity": null, "raman_active": true, "kinetic_energy": "O 70%, Li 18%"}, {"frequency_cm-1": 365, "symmetry": "Ag", "relative_intensity": null, "raman_active": true, "kinetic_energy": "O 57%, Ti 22%, Li 21%"}, {"frequency_cm-1": 379, "symmetry": "Ag", "relative_intensity": null, "raman_active": true, "kinetic_energy": "Li 54%, O 34%"}, {"frequency_cm-1": 380, "symmetry": "Bu (⊥ b)", "relative_intensity": 20, "raman_active": false, "kinetic_energy": "O 66%, Li 20%"}, {"frequency_cm-1": 385, "symmetry": "Ag", "relative_intensity": null, "raman_active": true, "kinetic_energy": "O 64%, Li 25%"}, {"frequency_cm-1": 420, "symmetry": "Au (∥ b)", "relative_intensity": 9, "raman_active": false, "kinetic_energy": "Li 64%, O 35%"}, {"frequency_cm-1": 421, "symmetry": "Bu (⊥ b)", "relative_intensity": 17, "raman_active": false, "kinetic_energy": "O 48%, Li 43%"}, {"frequency_cm-1": 421, "symmetry": "Ag", "relative_intensity": null, "raman_active": true, "kinetic_energy": "O 64%, Li 31%"}, {"frequency_cm-1": 429, "symmetry": "Bu (⊥ b)", "relative_intensity": 2, "raman_active": false, "kinetic_energy": "O 70%, Li 16%"}, {"frequency_cm-1": 429, "symmetry": "Ag", "relative_intensity": null, "raman_active": true, "kinetic_energy": "Li 69%, O 30%"}, {"frequency_cm-1": 435, "symmetry": "Bg", "relative_intensity": null, "raman_active": true, "kinetic_energy": "Li 85%, O 15%"}, {"frequency_cm-1": 447, "symmetry": "Ag", "relative_intensity": null, "raman_active": true, "kinetic_energy": "O 72%, Li 24%"}, {"frequency_cm-1": 450, "symmetry": "Bu (⊥ b)", "relative_intensity": 9, "raman_active": false, "kinetic_energy": "O 50%, Li 49%"}, {"frequency_cm-1": 455, "symmetry": "Ag", "relative_intensity": null, "raman_active": true, "kinetic_energy": "O 87%"}, {"frequency_cm-1": 459, "symmetry": "Au (∥ b)", "relative_intensity": 100, "raman_active": false, "kinetic_energy": "O 85%", "motion": "stretches Ti–O"}, {"frequency_cm-1": 465, "symmetry": "Bu (⊥ b)", "relative_intensity": 1, "raman_active": false, "kinetic_energy": "O 88%"}, {"frequency_cm-1": 477, "symmetry": "Bg", "relative_intensity": null, "raman_active": true, "kinetic_energy": "O 88%", "motion": "stretches Ti–O"}, {"frequency_cm-1": 490, "symmetry": "Bu (⊥ b)", "relative_intensity": 2, "raman_active": false, "kinetic_energy": "O 80%, Ti 17%"}, {"frequency_cm-1": 496, "symmetry": "Ag", "relative_intensity": null, "raman_active": true, "kinetic_energy": "O 89%"}, {"frequency_cm-1": 515, "symmetry": "Au (∥ b)", "relative_intensity": 0, "raman_active": false, "kinetic_energy": "O 93%", "motion": "stretches Ti–O"}, {"frequency_cm-1": 529, "symmetry": "Ag", "relative_intensity": null, "raman_active": true, "kinetic_energy": "O 63%, Li 24%"}, {"frequency_cm-1": 539, "symmetry": "Bu (⊥ b)", "relative_intensity": 10, "raman_active": false, "kinetic_energy": "O 52%, Ti 30%, Li 17%", "motion": "stretches Ti–O"}, {"frequency_cm-1": 576, "symmetry": "Ag", "relative_intensity": null, "raman_active": true, "kinetic_energy": "O 61%, Ti 27%", "motion": "stretches Ti–O"}, {"frequency_cm-1": 592, "symmetry": "Bg", "relative_intensity": null, "raman_active": true, "kinetic_energy": "O 96%", "motion": "stretches Ti–O"}, {"frequency_cm-1": 600, "symmetry": "Bu (⊥ b)", "relative_intensity": 3, "raman_active": false, "kinetic_energy": "O 62%, Li 27%"}, {"frequency_cm-1": 636, "symmetry": "Au (∥ b)", "relative_intensity": 0, "raman_active": false, "kinetic_energy": "O 97%", "motion": "stretches Ti–O"}, {"frequency_cm-1": 649, "symmetry": "Bu (⊥ b)", "relative_intensity": 22, "raman_active": false, "kinetic_energy": "O 63%, Ti 33%", "motion": "stretches Ti–O"}, {"frequency_cm-1": 661, "symmetry": "Ag", "relative_intensity": null, "raman_active": true, "kinetic_energy": "O 70%, Ti 24%", "motion": "stretches Ti–O"}, {"frequency_cm-1": 665, "symmetry": "Bg", "relative_intensity": null, "raman_active": true, "kinetic_energy": "O 98%", "motion": "stretches Ti–O"}, {"frequency_cm-1": 745, "symmetry": "Bu (⊥ b)", "relative_intensity": 6, "raman_active": false, "kinetic_energy": "O 90%", "motion": "stretches Ti–O"}, {"frequency_cm-1": 765, "symmetry": "Ag", "relative_intensity": null, "raman_active": true, "kinetic_energy": "O 84%, Ti 16%", "motion": "stretches Ti–O"}, {"frequency_cm-1": 766, "symmetry": "Bu (⊥ b)", "relative_intensity": 25, "raman_active": false, "kinetic_energy": "O 74%, Ti 23%", "motion": "stretches Ti–O"}, {"frequency_cm-1": 806, "symmetry": "Ag", "relative_intensity": null, "raman_active": true, "kinetic_energy": "O 74%, Ti 25%", "motion": "stretches Ti–O"}, {"frequency_cm-1": 871, "symmetry": "Ag", "relative_intensity": null, "raman_active": true, "kinetic_energy": "O 79%, Ti 20%", "motion": "stretches Ti–O"}, {"frequency_cm-1": 908, "symmetry": "Bu (⊥ b)", "relative_intensity": 11, "raman_active": false, "kinetic_energy": "O 82%, Ti 17%", "motion": "stretches Ti–O"}]}, "ground_state": {"method": "r²SCAN", "program": "dft", "energy_above_hull_meV_per_atom": 20, "magnetic_order": "none"}, "notes_on_the_results": {"notes": ["The Born charges, as means over directions and each element's atoms, are 1.17 for Li, 5.02 for Ti and −2.48 for O. A line's dipole needn't follow from the mean Born charges, since their principal values run from 0.83 to 1.71 for Li, from 2.96 to 6.15 for Ti and from −5.51 to −1.03 for O.", "The remaining notes are on the crystal's structure and ground state.", "Learned potentials relaxed some other structures of this formula and put them higher, and DFT didn't calculate them, so one may still be lower."]}, "run_times": {"this_property": ["r²SCAN DFPT Γ-point phonons, permittivity and Born charges with their ground state (24 atoms, 36 k-points, further k-points of its own for the field's response): 79 s on 16 vCPUs (Intel Xeon)."]}}